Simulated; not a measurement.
{"formula": "Mg8NiIr2", "space_group": "C2/m", "property": "relaxed structure and formation energy", "method": {"name": "r²SCAN", "program": "our DFT code", "known_error": "On alloys and other crystals with few anions or none in our tests, it missed measured formation enthalpies by 0.05 eV per atom and volumes by 1.5% on average. Its competing phases and elements may have used any of our builds. Put on one zero, their energies agreed within 0.13 meV per atom in nine of ten, but about one magnetic run in fifty ended in another state."}, "notes": ["A learned potential took the relaxation's first steps, and DFT finished it. No distortion of lower symmetry was looked for, except any that an order of spins or orbitals brings, so the crystal may be unstable against one.", "The values with spin–orbit coupling rest on a further run, with no atom moved. All the others leave it out. In our tests on six compounds, our DFT code and VASP differed by 0.01 eV per atom on average in the coupling's effect on the formation energy.", "The hull is built from a list of measured and predicted phases of these elements, in the same method. Most of those were relaxed by a learned potential and then loosely by DFT, which in a few left the potential's cell as it was.", "In our tests the cohesive energies of 22 transition metals missed by 0.4 eV per atom on average, and a compound carries its elements' errors in proportion.", "The states at the Fermi level are averaged over about 0.1 eV.", "A label such as Mg1 counts that element's sites, in the structure's order.", "The formation energy is relative to hcp Mg, ferromagnetic fcc Ni and fcc Ir.", "Our list of phases has no other structure of this formula, so none was compared."], "structure": {"cell": {"a": 14.684, "b": 4.512, "c": 6.334, "beta": 114.04}, "sites": [["Mg", "4i", 0.1317, 0, 0.4194], ["Mg", "4i", 0.1569, 0, 0.902], ["Mg", "4i", 0.3229, 0, 0.7875], ["Mg", "4i", 0.4882, 0, 0.2633], ["Ni", "2a", 0, 0, 0], ["Ir", "4i", 0.3156, 0, 0.3309]], "relaxed_in": "r²SCAN", "before_relaxation": {"source": "a calculated one from the Alexandria database", "space_group": "C2/m", "cell": {"a": 14.887, "b": 4.535, "c": 6.314, "beta": 112.7}, "sites": [["Mg", "4i", 0.1249, 0, 0.4229], ["Mg", "4i", 0.1582, 0, 0.9106], ["Mg", "4i", 0.318, 0, 0.7724], ["Mg", "4i", 0.4854, 0, 0.2552], ["Ni", "2a", 0, 0, 0], ["Ir", "4i", 0.315, 0, 0.3278]]}}, "values": {"formation_energy_eV_per_atom": -0.217, "energy_above_hull_meV_per_atom": 72, "cohesive_energy_eV_per_atom": 3.18, "band_gap_eV": 0.0, "states_at_fermi_level_per_eV_per_atom": 0.46, "unenhanced_sommerfeld_coefficient_mJ_per_K2_per_mol_of_atoms": 1.07, "density_g_per_cm3": 5.52, "volume_Å3_per_atom": 17.42, "magnetic_order": "none", "formation_energy_with_spin_orbit_eV_per_atom": -0.204, "band_gap_with_spin_orbit_eV": 0.0, "states_at_fermi_level_with_spin_orbit_per_eV_per_atom": 0.46, "dimensions_of_bonding": 3, "is_polar": false, "nearest_neighbours_Å": {"Mg–Ni": 2.57, "Mg–Ir": 2.68, "Mg–Mg": 2.81}, "neighbours": {"Mg1": "1 Ni at 2.57 Å, 3 Ir (2 at 2.68 and 1 at 2.97 Å) and 6 Mg at 2.82 to 2.97 Å", "Mg2": "1 Ni at 2.62 Å, 3 Ir (1 at 2.77 and 2 at 2.81 Å) and 6 Mg (1 at 2.81, 3 at 2.93 and 2 at 2.98 Å)", "Mg3": "8 Mg at 2.81 to 3.00 Å, 3 Ir (1 at 2.85 and 2 at 2.92 Å) and 2 Ni at 3.29 Å", "Mg4": "2 Ir at 2.74 and 2.98 Å, 2 Ni at 2.85 Å and 7 Mg at 2.87 to 3.00 Å", "Ni": "12 Mg (8 at 2.57 to 2.85 and 4 at 3.29 Å) [distorted cuboctahedron]", "Ir": "11 Mg at 2.68 to 2.98 Å"}, "lowest_mixture_of_other_formulas": [{"formula": "Mg3Ir", "space_group": "P6_3cm", "share_of_atoms": 0.561, "formation_energy_eV_per_atom": -0.35, "structure_is_from": "the Materials Project"}, {"formula": "Mg44Ir7", "space_group": "F-43m", "share_of_atoms": 0.302, "formation_energy_eV_per_atom": -0.228, "structure_is_from": "the Materials Project"}, {"formula": "MgNi2", "space_group": "P6_3/mmc", "share_of_atoms": 0.136, "formation_energy_eV_per_atom": -0.167, "structure_is_from": "the Materials Project"}], "energy_above_that_mixture_meV_per_atom": 72}, "notes_on_the_results": {"notes": ["No lower state came from starting with parallel or opposed spins."]}, "run_times": {"relaxation_and_ground_state": ["The learned potential PET-OMat, first guess at the structure, which DFT may not use (11 atoms): 13 s on 4 vCPUs (AMD EPYC).", "Our DFT code, r²SCAN single point, 5 runs (11 atoms): from 13 s (200 k-points, light settings) to 18 s (48 k-points, spin-polarised) on 4 vCPUs (AMD EPYC), summing to 78 s.", "Our DFT code, r²SCAN single point, 8 runs: from 7 s (11 atoms, 200 k-points, spin-polarised, light settings) to 26 s (22 atoms, 96 k-points, spin-polarised, light settings) on 16 vCPUs (AMD EPYC), summing to 2.1 min.", "Our DFT code, r²SCAN relaxation (11 atoms, 192 k-points, 6 steps): 14 s on 16 vCPUs (AMD EPYC).", "Our DFT code, r²SCAN single point with band energies (11 atoms, 243 k-points, bands at 338 k-points): 12 s on 16 vCPUs (AMD EPYC).", "Our DFT code, r²SCAN single point with density of states (11 atoms, 135 k-points, 1,080-point k-mesh for the density of states): 8 s on 16 vCPUs (AMD EPYC).", "Our DFT code, r²SCAN+SOC single point with density of states (11 atoms, 135 k-points, 1,080-point k-mesh for the density of states): 38 s on 16 vCPUs (AMD EPYC).", "Together these used 59 vCPU-minutes."]}}